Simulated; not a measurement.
{"formula": "HfAuGa2", "space_group": "P4/mmm", "property": "Mössbauer parameters", "of": {"nucleus": "197Au"}, "method": {"name": "r²SCAN", "program": "dft", "known_error": "Those of linear gold(I) were 11 to 38% too small, and those of square-planar gold(III) up to 1.9 mm/s off, most of all where the measured one is near zero."}, "notes": ["Spin–orbit coupling is left out, which can move the gradients at and beside Hf and Au. In our tests it moved some heavy elements' by next to nothing, and Bi's in Bi₂Se₃ by over half.", "The line was fitted to shifts from −1.47 to +2.45 mm/s, so one outside that range may be further off."], "values": {"sites": {"Au": {"isomer_shift_mm_per_s": null, "quadrupole_splitting_mm_per_s": 1.95, "Vzz_1e21_V_per_m2": 18.4, "asymmetry": 0, "Vzz_axis": "along c"}}}, "structure": {"cell": {"a": 4.163, "c": 3.956}, "sites": [["Hf", "1a", 0, 0, 0], ["Au", "1c", 0.5, 0.5, 0], ["Ga", "2e", 0, 0.5, 0.5]], "relaxed_in": "r²SCAN", "starting_structure": "a calculated one from the Open Quantum Materials Database"}, "ground_state": {"method": "r²SCAN", "program": "dft", "energy_above_hull_meV_per_atom": null, "magnetic_order": "none"}, "notes_on_the_results": {"notes": ["The parameters are for atoms at rest. Velocities are for the γ ray of 77.3 keV. The splitting has the sign of eQVzz, for the ground level's tabulated quadrupole moment Q of +547 mb (Stone, IAEA, INDC(NDS)-0833, 2021).", "At Au the isomer shift comes out as +3.55 mm/s.", "By Löwdin's projections in the DFT code, Au's d orbitals hold 9.53 electrons, and dxy + dx²−y² − (dxz + dyz)/2 − dz² is −0.05, with z along the axis of Vzz. These counts move charge from anions to cations, so they compare only between sites with like neighbours, and to about 0.03 electron. A positive imbalance makes Vzz more positive, but uneven p orbitals, which aren't counted, often outweigh it.", "The isomer shift is against a source in Pt, from the density at the nucleus by a straight line that is fitted to the measured shifts of 12 sites. It misses those by nearly a fifth of their range, so the shift isn't given as a value.", "The remaining notes are on the crystal's structure and ground state.", "We don't give the energy above the hull, which is in doubt."]}, "run_times": {"this_property": ["r²SCAN single point with electric field gradients (4 atoms, 14,440 k-points): 3.1 min on 4 vCPUs (Intel Xeon).", "r²SCAN single point with electric field gradients on a coarser k-mesh as a check (4 atoms, 5,488 k-points): 34 s on 4 vCPUs (Intel Xeon).", "r²SCAN single point (4 atoms, 3,168 k-points): 28 s on 4 vCPUs (AMD EPYC).", "Together these used 16 vCPU-minutes."]}}